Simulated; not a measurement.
{"formula": "CdAs2", "space_group": "I4_122", "property": "Seebeck coefficient against doping and temperature", "of": {"carriers": "holes"}, "method": {"name": "Boltzmann equation at a constant relaxation time, on r²SCAN's bands with spin–orbit coupling and without rVV10", "program": "The DFT code and BoltzTraP2 26.3.1", "known_error": "In our tests on 18 doped crystals with gaps under 1 eV in r²SCAN, it missed 76 measured coefficients by 24 μV/K in the median, and nine in ten by under 100."}, "notes": ["Each mass is that of one parabolic band with as many holes and the same conductivity or Seebeck coefficient. Those are of the holes alone, and count the undoped crystal's own among them.", "The values without an axis are for grains of all orientations side by side.", "While one sign of carrier conducts, the coefficient depends on how the relaxation time changes with energy, and not on its length. The second set of values has scattering in proportion to the density of states, which in doped crystals missed measurements by more, nearly always falling short, and sometimes had the wrong sign.", "The highest power factor is sought among the dopings of 10¹⁷ to 10²¹ per cm³ that give the coefficient the carriers' own sign, and leave the Fermi level within 0.5 eV of the gap.", "Doping only moves the Fermi level in the static crystal's bands, which is crude at 10²¹ per cm³. Phonon drag and polarons are left out, and whether the crystal can be so doped or so heated isn't calculated."], "caution": "Some of these results are doubtful; see the notes after them.", "structure": {"cell": {"a": 7.98, "c": 4.693}, "sites": [["Cd", "4a", 0, 0, 0], ["As", "8f", 0.4397, 0.25, 0.125]], "relaxed_in": "r²SCAN+rVV10", "starting_structure": "a calculated one from the Materials Project"}, "values": {"net_doping_per_cm3": [1e+18, 1e+19, 1e+20, 1e+21], "seebeck_coefficient_microvolt_per_K": {"300 K": [486, 306, 165, 44], "600 K": [610, 432, 245, 83], "900 K": [-36, 444, 293, 116]}, "seebeck_coefficient_with_scattering_by_density_of_states_microvolt_per_K": {"300 K": [320, 134, 32, 24], "600 K": [420, 280, 125, 43], "900 K": [-337, 214, 187, 59]}, "seebeck_coefficient_by_axis_microvolt_per_K": {"a": {"300 K": [489, 310, 171, 46], "600 K": [622, 440, 252, 87], "900 K": [31, 460, 300, 121]}, "c": {"300 K": [483, 303, 160, 40], "600 K": [599, 425, 238, 78], "900 K": [-90, 428, 286, 111]}}, "conductivity_over_relaxation_time_1e18_per_ohm_m_s": {"300 K": [0.055, 0.51, 4.2, 41], "600 K": [0.044, 0.43, 4.1, 39], "900 K": [0.16, 0.42, 3.9, 35]}, "conductivity_over_relaxation_time_by_axis_1e18_per_ohm_m_s": {"a": {"300 K": [0.038, 0.35, 3.0, 32], "600 K": [0.032, 0.31, 3.1, 31], "900 K": [0.1, 0.31, 3.0, 28]}, "c": {"300 K": [0.088, 0.81, 6.6, 57], "600 K": [0.067, 0.65, 6.2, 54], "900 K": [0.26, 0.62, 5.7, 49]}}, "undoped_seebeck_coefficient_microvolt_per_K": {"300 K": -436, "600 K": -299, "900 K": -226}, "undoped_seebeck_coefficient_with_scattering_by_density_of_states_microvolt_per_K": {"300 K": -644, "600 K": -502, "900 K": -375}, "undoped_seebeck_coefficient_by_axis_microvolt_per_K": {"a": {"300 K": -232, "600 K": -221, "900 K": -179}, "c": {"300 K": -555, "600 K": -351, "900 K": -261}}, "undoped_conductivity_over_relaxation_time_1e18_per_ohm_m_s": {"300 K": 5.9e-06, "600 K": 0.011, "900 K": 0.18}, "undoped_conductivity_over_relaxation_time_by_axis_1e18_per_ohm_m_s": {"a": {"300 K": 3.3e-06, "600 K": 0.0065, "900 K": 0.12}, "c": {"300 K": 1.1e-05, "600 K": 0.02, "900 K": 0.31}}, "undoped_carriers_of_each_sign_per_cm3": {"300 K": 33000000000000.0, "600 K": 6.4e+16, "900 K": 1.1e+18}, "fermi_level_below_the_valence_band_top_eV": {"300 K": [-0.06, 0.0, 0.08, 0.27], "600 K": [-0.21, -0.09, 0.04, 0.26], "900 K": [-0.35, -0.21, -0.03, 0.23]}, "conductivity_mass_in_electron_masses": {"300 K": [0.52, 0.55, 0.67, 0.7], "600 K": [0.66, 0.66, 0.68, 0.73], "900 K": [0.71, 0.71, 0.72, 0.8]}, "seebeck_mass_in_electron_masses": {"300 K": [0.94, 1.1, 1.5, 1.5], "600 K": [1.4, 1.4, 1.5, 1.4], "900 K": [1.5, 1.5, 1.5, 1.4]}, "highest_power_factor_over_relaxation_time_1e10_W_per_m_K2_s": {"300 K": 12, "600 K": 32, "900 K": 51}, "doping_at_that_power_factor_per_cm3": {"300 K": 2e+20, "600 K": 4e+20, "900 K": 6e+20}, "seebeck_coefficient_at_that_power_factor_microvolt_per_K": {"300 K": 119, "600 K": 142, "900 K": 157}, "gap_of_these_bands_eV": 0.63}, "ground_state": {"method": "r²SCAN+rVV10", "program": "dft", "energy_above_hull_meV_per_atom": 0, "magnetic_order": "none"}, "notes_on_the_results": {"notes": ["The undoped crystal's own electrons and holes change the coefficient by 10 μV/K or more up to 10¹⁸ per cm³ at 600 K and up to 10¹⁹ at 900 K, and the second set's often at heavier doping and lower temperature too. Those values, of which some even have their sign reversed, hang on the gap, and on giving electrons and holes the same relaxation time. r²SCAN usually makes a gap too narrow. HSE06 gives these bands a gap of 0.93 eV.", "The bands have a gap of 0.63 eV, against a gap of 0.63 eV without spin–orbit coupling.", "Within 0.3 eV of their top, the valence bands have maxima at the zone-boundary point k = (1, 0, 0) (one valley) and at a point near k = (0.05, 0, 0.26) (2 valleys, 0.06 eV lower). Here k is in the reciprocal axes of the conventional cell. Valleys with a barrier of under 15 meV between them count as one. Where two bands cross, the interpolation can make the crossing look like a valley.", "The sums count the calculated bands' states within 1.2 eV of the band edges, with BoltzTraP2's limit on the Fermi function's argument (fd._FD_XMAX) set to 60. For the second set, our script finds the mean squared velocity at each energy in bins of 0.005 meV, on up to eight randomly shifted k-meshes.", "BoltzTraP2 interpolated the bands from 188 k-points that symmetry leaves distinct, and misses further points near the edges by about 1 meV. As a check, the sums were repeated with those further points in the interpolation, with other random shifts. That changes the given tables of Seebeck coefficients and conductivities by 2% or less, with a coefficient's size taken as at least 86 μV/K and at most 500.", "The undoped values hang on the gap, and the coefficient above all on the assumption that electrons and holes have the same relaxation time. At 300 and 600 K they hold only for a perfect crystal, since a real one's defects can outnumber so few carriers.", "The remaining notes are on the crystal's structure and ground state.", "At its size, the gap in r²SCAN+rVV10 is typically 20 to 40% too narrow, by our tests, and can be under half the real one."]}, "run_times": {"this_property": ["r²SCAN single point, 2 runs (6 atoms): 3 s (81 k-points) and 7 s (256 k-points) on 4 vCPUs (AMD EPYC).", "r²SCAN single point with band energies, 2 runs (6 atoms, 160 k-points): 6 s (bands at 6 k-points) and 12 s (bands at 84 k-points) on 4 vCPUs (AMD EPYC).", "r²SCAN+SOC single point with band energies, 4 runs (6 atoms, 160 k-points): from 12 s (bands at 21 k-points) to 54 s (bands at 94 k-points) on 16 vCPUs (AMD EPYC), summing to 2.1 min.", "BoltzTraP2, band interpolation and Boltzmann transport, 2 runs (6 atoms, 10 bands): 36 s (224 irreducible k-points) and 37 s (188 irreducible k-points) on 4 vCPUs (AMD EPYC).", "BoltzTraP2, band interpolation and search for valleys (6 atoms, 10 bands, 188 irreducible k-points): 7 s on 4 vCPUs (Intel Xeon).", "Together these used 41 vCPU-minutes."]}}